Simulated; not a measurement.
{"formula": "ZnSeO3", "space_group": "Pbca", "property": "relaxed structure and ground state", "method": {"name": "r²SCAN", "program": "dft", "in_general": "The crystal is relaxed with density functional theory in a plane-wave PAW code, using r²SCAN, a meta-GGA functional, with spin. DFT starts from a learned potential's guess (PET-MAD or PET-OMat) where that lies near the starting structure, and from the starting structure too where the guess goes far. A few collinear magnetic orders are tried wherever a moment survives, and the relaxation keeps the starting symmetry unless such an order lowers it. All this is at 0 K, for perfectly ordered crystals, without zero-point energy, spin–orbit coupling, a Hubbard U or long-range dispersion forces."}, "structure": {"cell": {"a": 6.222, "b": 11.983, "c": 7.246}, "sites": [["Zn", "8c", 0.1344, 0.0953, 0.1083], ["Se", "8c", 0.1098, 0.1425, 0.5439], ["O", "8c", 0.0185, 0.5933, 0.153], ["O", "8c", 0.1585, 0.5654, 0.5292], ["O", "8c", 0.1996, 0.233, 0.9666]], "relaxed_in": "r²SCAN", "starting_structure": "a measured one from the Crystallography Open Database", "before_relaxation": {"space_group": "Pbca", "cell": {"a": 6.225, "b": 11.976, "c": 7.188}, "sites": [["Zn", "8c", 0.1352, 0.0957, 0.1074], ["Se", "8c", 0.1118, 0.1425, 0.5445], ["O", "8c", 0.0154, 0.5932, 0.1518], ["O", "8c", 0.1602, 0.5655, 0.5311], ["O", "8c", 0.202, 0.234, 0.9657]]}}, "values": {"volume_Å3_per_atom": 13.51, "density_g_per_cm3": 4.73, "formation_energy_eV_per_atom": -1.193, "cohesive_energy_eV_per_atom": 3.7, "band_gap_eV": 4.68, "least_direct_gap_eV": 4.7, "magnetic_order": "none"}, "measured": ["Measured at an unlisted temperature: a = 6.225 Å, b = 11.976 Å and c = 7.188 Å (Bensch and Günter, Zeitschrift für Kristallographie 174, 291, 1986; COD 9017370). The relaxed volume is 0.8% larger. In the measured cell, the relaxed fractional coordinates put every atom within 0.03 Å of its measured place."], "notes_on_the_results": {"notes": ["Relaxed ZnSeO₃: space group Pbca, 40 atoms in the primitive cell, 13.51 Å³ per atom, 4.73 g/cm³", "Neighbours: Zn has 5 O at 1.97 to 2.18 Å. Se has 3 O (1 at 1.69, 1 at 1.72 and 1 at 1.74 Å) [SeO₃ trigonal pyramid]. O1 has 1 Se at 1.74 Å and 2 Zn at 1.97 and 2.18 Å. O2 has 1 Se at 1.72 Å and 2 Zn at 2.01 and 2.11 Å. O3 has 1 Se at 1.69 Å and 1 Zn at 1.98 Å (Se–O–Zn 120°). The shortest Zn–Zn distance is 3.24 Å.", "Formation energy: −1.193 eV per atom, from hcp Zn (space group P6_3/mmc), trigonal Se (space group P3_121) and O₂ molecules.", "Magnetism: no moments survive from a start with parallel spins.", "Band gap (r²SCAN): 4.68 eV, indirect, from a point near k = (0.17, 0, 0.33) to a point near k = (0, 0, 0.24). At their nearest, the two edges' k-points lie 0.19 Å⁻¹ apart. The least direct gap is 4.70 eV, at a point near k = (0, 0, 0.26). Here k is in the reciprocal axes of the conventional cell."]}, "run_times": {"this_calculation": ["The learned potential PET-MAD, first guess at the structure, which DFT may not use (40 atoms): 11 s on 4 vCPUs (Intel Xeon).", "r²SCAN single point, 2 runs (40 atoms): 15 s (90 k-points) and 16 s (18 k-points, spin-polarised) on 16 vCPUs (AMD EPYC).", "r²SCAN relaxation (40 atoms, 18 k-points, 6 steps): 17 s on 16 vCPUs (AMD EPYC).", "r²SCAN single point with band energies, 3 runs (40 atoms, 18 k-points): from 15 s (bands at 16 k-points) to 21 s (bands at 32 k-points) on 16 vCPUs, summing to 56 s.", "Together these used 28 vCPU-minutes."]}}